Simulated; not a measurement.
{"film": "amorphous In–Ga–Zn oxide (In:Ga:Zn = 3:1:2)", "defect": "one added H", "method": "Plane-wave PAW DFT in VASP 6.6.1, with the potentials In_d, Ga_d_GW, Zn, O and H, at 450 eV, in a periodic amorphous cell of about 72 metal atoms, made self-consistent at the one k-point (¼, ¼, ¼). Each run begins with a rough one in PBEsol, which in a charged cell gives a BRMIX warning, as it starts from neutral atoms. Every run is a single point at a structure that r²SCAN relaxed in our DFT code, in a cell that a learned potential had quenched. A defect's structure is a minimum from a search about one site. It needn't be the lowest there, nor its charge the stable one. The cell has one defect for about 100 O, and a uniform background cancels any charge. Its O are matched to the perfect film's by the least movement, which also names any vacant site, and a distance from the defect is from the nearest of that site and its H. r²SCAN and LAK are meta-GGAs, and HSE06 is a screened hybrid. A quadrupole coupling, as NMR sees it, is C_Q = eQV_zz/h, where V_zz is the largest principal value in size of the electric field gradient at the nucleus, with the atoms at rest and no spin. η is that tensor's asymmetry, from 0 to 1, and near 1 the sign of C_Q means little. Q is 2.85783 for ²H, −25.58 for ¹⁷O, 772 for ¹¹⁵In, 107 for ⁷¹Ga and 122 for ⁶⁷Zn, in mb (Pyykkö, Mol. Phys. 116, 1328, 2018), the last good to 8%. The cores are frozen, so their polarisation is left out. The atoms described are any H, any hydroxyl's O, the nearest metal to any H on metal and, where electrons are trapped, the nearby metal or pair of metals whose spheres gain most s electrons in r²SCAN. Beside an H, those must also match the metals that hold the electrons in our DFT code. If that leaves no O or no metal, the most changed one is added, which is that within 4 Å whose 1s level the defect moves most, up or down. In, Ga and Zn count as bonded to O within 2.65, 2.35 and 2.5 Å, and to H within 2.45, 2.2 and 2.25, and H to O within 1.3.", "film's_making": "The film is modelled by 7 cubic, periodic and stoichiometric cells of 168 atoms, with no surface and no hydrogen of their own. A learned potential cooled each from a melt, at 10 K/ps from 1,900 to 700 K, at no pressure. 1 more of this film's cells was dropped for beginning to crystallise. r²SCAN relaxed the cells to zero pressure, though a cube keeps a shear stress of about 1 GPa, and aged them: it put a vacancy (neutral, and +2) or a proton at each O, or a hydride beside each metal atom, relaxed, undid that and relaxed again, and kept any form that was over 0.04 eV lower with no O–O or metal–metal bond. A wider search can still find lower ones. A sputtered or ALD film isn't made so, and its structure may differ.", "known_errors": "Against PySCF's r²SCAN with all electrons in 11 small molecules, the gradients at In, Ga and Zn were on average 10 to 12% too small with the usual potentials, and 2 to 4% with semicore ones, which free the next s and p shells. With either they were about 4% too small at O, and 3% too large at H. In four cells of amorphous InGaZnO₄, semicore potentials raised In's by 10%, Ga's by 9% and Zn's by 4%. No value here is corrected for that. In five defects' cells with the usual potentials, a cutoff of 600 eV or four k-points moved an element's in r²SCAN by under 1% on average. No larger cell was tried, and no second code has repeated a film.", "lab_check": "Against seven measured couplings of Zn, Ga and O in crystalline oxides and hydroxides, r²SCAN's median miss was 20%, which misses our bar of 15%, LAK's 20% and HSE06's 18%. r²SCAN's were 20 to 26% too small at three Ga, 43% at the one Zn, and up to 17% too large at three O. With semicore potentials, which we tried afterwards, its median miss was 18%. We found none at In or H, or in a film.", "series": "Quadrupole couplings: added H atoms in amorphous In–Ga–Zn oxide (In:Ga:Zn = 3:1:2)", "cell": {"name": "cell 5, site 165", "atoms_with_no_defect": "In36 Ga12 Zn24 O96", "side_Å": 13.01, "film's_density_g/cm³": 6.19}, "charge": "+1", "hydrogen_is": "a hydroxyl", "atoms_within_4_Å_of_the_defect_or_described_below,_by_their_numbers_in_this_cell,_xyz_in_Å": "H 168: 0.00 0.00 0.00; O 105: 0.52 0.84 -0.02; O 109: -1.27 -1.19 -0.21; In 20: -2.11 -0.11 1.35; Zn 64: 2.36 0.49 -0.74; Zn 60: -0.05 1.42 -2.10; Ga 37: 0.37 2.16 1.53; O 149: -0.79 1.02 2.46; O 124: -0.72 -0.45 -2.77; O 136: -0.33 -2.15 2.00; Ga 43: -0.60 -2.89 0.29; O 165: 2.52 -1.60 0.82; Ga 44: 1.46 -1.75 2.35; O 147: 0.51 -2.98 -1.39; O 101: 1.86 2.15 -1.84; O 121: 2.56 -0.90 -2.09; In 3: -2.52 -1.47 -1.82; O 114: -1.79 2.38 -1.89; O 107: -3.41 1.07 0.31; In 29: 0.90 -1.70 -3.07; O 150: -0.08 3.63 0.18; O 112: 1.67 -0.21 3.29; O 80: 2.21 2.77 1.42", "nuclei": [{"nucleus": "²H of atom 168", "is": "a hydroxyl's H", "neighbours_(and_how_many_O_each_metal_has)": "nearest O at 0.987 and 1.75 Å; its O has Zn at 2.01 Å (4 O), Ga at 2.04 Å (5 O), Zn at 2.23 Å (5 O)", "C_Q_MHz": {"r²SCAN": 0.224, "LAK": 0.223, "HSE06": 0.225}, "η": {"r²SCAN": 0.09, "LAK": 0.1, "HSE06": 0.09}}, {"nucleus": "¹⁷O of atom 105", "is": "a hydroxyl's O", "neighbours_(and_how_many_O_each_metal_has)": "Zn at 2.01 Å (4 O), Ga at 2.04 Å (5 O), Zn at 2.23 Å (5 O); H at 0.987 Å", "from_the_defect_Å": 0.99, "in_the_perfect_film": "Ga at 1.90 Å (5 O), Zn at 1.99 Å (4 O), Zn at 2.08 Å (5 O), In at 2.48 Å (6 O)", "moved_from_there_Å": 0.4, "in_the_perfect_film_in_r²SCAN": {"C_Q_MHz": 3.39, "η": 0.71}, "C_Q_MHz": {"r²SCAN": -4.9, "LAK": -5.09, "HSE06": -4.99}, "η": {"r²SCAN": 0.68, "LAK": 0.59, "HSE06": 0.69}}, {"nucleus": "⁷¹Ga of atom 44", "is": "the most changed metal within 4 Å", "neighbours": "O at 1.81, 1.84, 1.86 and 1.87 Å; nearest metal Zn at 3.00 Å", "from_the_defect_Å": 3.27, "in_the_perfect_film": "O at 1.82, 1.86, 1.86 and 1.87 Å; nearest metal Zn at 3.04 Å", "moved_from_there_Å": 0.23, "in_the_perfect_film_in_r²SCAN": {"C_Q_MHz": 12.1, "η": 0.87}, "C_Q_MHz": {"r²SCAN": -14.7, "LAK": -14.6, "HSE06": -15.4}, "η": {"r²SCAN": 0.86, "LAK": 0.86, "HSE06": 0.85}}], "other_atoms_within_4_Å": {"columns": "the atom (and its neighbours), its distance from the defect in Å, C_Q in MHz in the perfect film in r²SCAN, the same here in r²SCAN, LAK and HSE06, and η here in r²SCAN", "rows": ["O 109 (In2Ga) 1.75 4.62 3.77 3.57 3.92 0.55", "In 20 (4 O, was 6 O) 2.50 -283 124 122 130 0.66", "Zn 64 (4 O, was 5 O) 2.52 -7.7 15.2 15.7 15.8 0.32", "Zn 60 (5 O, was 4 O) 2.54 15.3 -10.4 -10.8 -10.8 0.67", "Ga 37 (5 O) 2.67 32.7 23.8 23.7 24.5 0.86", "O 149 (InGaZn) 2.77 4.45 6.43 6.04 6.61 0.38", "O 124 (In2GaZn, was InGaZn) 2.90 5.57 2.81 2.69 2.89 0.49", "O 136 (InGa2, was In2Ga2) 2.95 3.45 4.71 4.51 4.85 0.20", "Ga 43 (5 O) 2.97 -18.6 9.1 9.2 9.5 0.92", "O 165 (InGaZn, was InGaZn2) 3.10 3.74 3.84 3.57 4.03 0.18", "O 147 (In2GaZn) 3.33 2.64 2.31 2.17 2.49 0.74", "O 101 (InZn3) 3.39 -3.11 2.61 2.49 2.70 0.50", "O 121 (In2Zn) 3.42 5.57 6.08 5.76 6.31 0.51", "In 3 (5 O, was 4 O) 3.44 146 167 165 175 0.85", "O 114 (InGaZn) 3.53 3.49 4.36 4.02 4.59 0.65", "O 107 (In2Ga) 3.59 5.62 5.87 5.47 6.13 0.87", "In 29 (5 O) 3.62 122 -110 -110 -117 0.87", "O 150 (InGaZn2, was InZn2) 3.63 4.01 -3.35 -3.20 -3.54 0.80", "O 112 (GaZn2, was Ga2Zn2) 3.69 3.40 -3.44 -3.32 -3.57 0.87", "O 80 (InGaZn2) 3.82 2.88 2.82 2.79 2.78 0.65"]}, "run_times": ["r²SCAN ground state, with core levels and field gradients, in VASP, 2 runs (168 to 169 atoms): 627 to 677 s each on 16 vCPUs (AMD EPYC, Intel Xeon).", "LAK ground state, with core levels and field gradients, in VASP (169 atoms): 985 s on 16 vCPUs (AMD EPYC).", "HSE06 ground state, with core levels and field gradients, in VASP (169 atoms): 2,875 s on 16 vCPUs (Intel Xeon)."]}